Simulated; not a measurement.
{"formula": "SrCuAs", "space_group": "I4_1md", "property": "electric field gradients and quadrupole couplings", "method": {"name": "r²SCAN", "program": "dft", "known_error": "In our tests on 74 crystals, 83 quadrupole couplings of various elements lay typically 10% from the measured ones, and within 25% four times in five, though small ones can be far off."}, "notes": ["The gradients are for atoms at rest. Vzz is the tensor's principal value of largest size. A coupling is the size of eQVzz/h, for the isotope's tabulated quadrupole moment Q (Stone, IAEA, INDC(NDS)-0833, 2021)."], "caution": "Some of these results are doubtful; see the notes after them.", "structure": {"cell": {"a": 4.278, "c": 14.64}, "sites": [["Sr", "4a", 0, 0, 0], ["Cu", "4a", 0, 0, 0.4156], ["As", "4a", 0, 0, 0.5833]], "relaxed_in": "r²SCAN", "starting_structure": "a calculated one from the Alexandria database"}, "values": {"sites": {"Sr": {"Vzz_1e21_V_per_m2": -2.63, "asymmetry": 0.8, "isotope": "87Sr", "quadrupole_coupling_size_MHz": 19.4, "highest_NQR_line_MHz": 3.06}, "Cu": {"Vzz_1e21_V_per_m2": 11.2, "asymmetry": 0.02, "Vzz_axis": "at right angles to c", "isotope": "63Cu", "quadrupole_coupling_size_MHz": 59.5, "highest_NQR_line_MHz": 29.7}, "As": {"Vzz_1e21_V_per_m2": -9.19, "asymmetry": 0.13, "isotope": "75As", "quadrupole_coupling_size_MHz": 69.1, "highest_NQR_line_MHz": 34.7}}}, "ground_state": {"method": "r²SCAN", "program": "dft", "energy_above_hull_meV_per_atom": 53, "magnetic_order": "none"}, "notes_on_the_results": {"notes": ["Among the atoms of Cu, Vzz lies along 2 different directions.", "By Löwdin's projections, Cu's d orbitals hold 9.77 electrons, and dxy + dx²−y² − (dxz + dyz)/2 − dz² is −0.01, with z along the axis of Vzz. These counts move charge from anions to cations, so they compare only between sites with like neighbours, and to about 0.03 electron. A positive imbalance makes Vzz more positive, but uneven p orbitals, which aren't counted, often outweigh it.", "Where the asymmetry is near 1, Vzz's sign and axis say little.", "The remaining notes are on the crystal's structure and ground state.", "The crystal lies 53 meV per atom above another structure of this formula, one from the Materials Project in space group P6_3/mmc.", "In r²SCAN, a gap as narrow as this crystal's is often half the real one, or less."]}, "run_times": {"this_property": ["r²SCAN single point with electric field gradients (6 atoms, 288 k-points): 17 s on 4 vCPUs (Intel Xeon).", "r²SCAN single point (6 atoms, 288 k-points): 25 s on 4 vCPUs (Intel Xeon).", "Together these used 2.8 vCPU-minutes."]}}